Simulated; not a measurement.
{"formula": "ScCo2", "space_group": "P6_3/mmc", "property": "magnetocrystalline anisotropy and orbital moments", "method": {"name": "r²SCAN with spin–orbit coupling, in the projected form, by second variation, summed by tetrahedra, without the spins' canting", "program": "dft", "known_error": "On 20 ferromagnetic metals in our tests, given their measured structures and orders, it had the measured easy direction for 16 and the anisotropy constant within a factor of two for 10, but another order can reverse its sign. r²SCAN has no unique form for spins that can tilt. On 60 random magnets with small cells, in the DFT code but with smearing, older PAW data and coarser k-meshes, the spin–orbit part in its multicollinear form, which we trust less, differed from the projected form's by a median of 21%, and had the other sign for 6."}, "notes": ["The anisotropy field is 2K/M, the magnetic hardness is √(K/μ₀M²), and the bound on the energy product is for a coercivity as large as that field.", "The anisotropy is for 0 K, and includes the dipolar energy. We haven't tested the orbital moments against measurements.", "An element's sites are numbered as they come in the structure.", "The remaining notes are on the crystal's structure and ground state.", "r²SCAN can give a metal moments that are too large, or that the real one lacks, and can choose the wrong order."], "values": {"anisotropy_constant_MJ_per_m3": 0.62, "anisotropy_energy_meV_per_magnetic_atom": 0.079, "easy_axis": "c", "direction_is_clear_of_the_k_point_error": true, "anisotropy_field_T": 2.2, "magnetic_hardness_parameter": 1.28, "bound_on_the_energy_product_kJ_per_m3": 94, "spin_magnetisation_T": 0.69, "orbital_moments_μB": {"spins along c": {"Sc": -0.016, "Co1": 0.103, "Co2": 0.089}, "spins along a": {"Sc": -0.016, "Co1": 0.091, "Co2": 0.084}}}, "structure": {"cell": {"a": 4.847, "c": 8.111}, "sites": [["Sc", "4f", "1/3", "2/3", 0.0634], ["Co", "2a", 0, 0, 0], ["Co", "6h", 0.8326, 0.6652, 0.25]], "relaxed_in": "r²SCAN", "starting_structure": "a calculated one from the Open Quantum Materials Database"}, "ground_state": {"method": "r²SCAN", "program": "dft", "energy_above_hull_meV_per_atom": 0, "magnetic_order": "ferromagnetic"}, "notes_on_the_results": {"notes": ["Spin–orbit coupling is added to the collinear state by second variation. In r²SCAN the spin moments within atomic spheres are Sc −0.39, Co1 1.66, Co2 1.69 μB. The magnetic atoms are taken to be those of Co1 and Co2.", "The easy axis is c. Spins at right angles to it, along a, cost 0.079 meV per magnetic atom more, so K = 0.62 MJ/m³, to within about 0.06 from the k-points and how they are summed.", "In meV per magnetic atom, the energy along a less that along c is made of +0.085 from spin–orbit coupling in second variation with smearing, −0.005 from removing the smearing and −0.001 from the dipolar fields between the atoms (without a sample's shape). Half the change in each element's spin–orbit energy is Sc −0.001, Co +0.085. That splits what two elements cause together equally between them, and would add up to the first part if second order were exact.", "Orbital moments are means over a site's atoms, projected on orthogonalised (Löwdin) atomic orbitals, in second variation, and positive where parallel to the atom's spin.", "The dipolar part is summed over the spin density of the run without spin–orbit coupling. It leaves out each atom's field on itself, taking an atom to be all the points that lie nearest to it. With touching spheres as the atoms, it would be +0.000 meV per magnetic atom, in place of −0.001.", "In its projected form, r²SCAN sees the spin density only along the direction that is being tested, so a tilt of the spins away from that direction has no exchange field. Symmetry lets the spins cant when they lie along some of these directions. The projected form leaves out the energy of that canting, which can exceed the whole anisotropy, and reverse its sign.", "The finest k-mesh has 2,560 points. The directions' energies are summed on it by tetrahedra, which have no smearing but converge more slowly with the k-mesh. The density, the spin and orbital moments and the elements' shares have a Gaussian smearing of 0.1 eV. The PAW data and the cutoff, of 561 eV, are the defaults of the DFT code."]}, "run_times": {"this_property": ["r²SCAN single point (12 atoms, 320 k-points, spin-polarised): 31 s on 4 vCPUs (Intel Xeon).", "NumPy and SciPy, dipolar sum over the spin density: 9 s on 4 vCPUs (Intel Xeon).", "r²SCAN single point with force-theorem magnetic anisotropy, continued from the converged state (12 atoms, 320 k-points, 2,560-point k-mesh for the non-self-consistent bands, spin-polarised): 4.5 min on 4 vCPUs (Intel Xeon).", "Together these used 20 vCPU-minutes."]}}